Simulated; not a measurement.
{"formula": "Mg2MnWO6", "space_group": "R3", "property": "phonon spectrum", "method": {"name": "harmonic phonons by finite displacements in r²SCAN+U", "program": "The DFT code for the forces and phonopy 4.13 for the dynamical matrices, with our own scripts for the force constants, their interpolation and the sums", "known_error": "In our tests of r²SCAN on magnetic insulators, mostly with a U, the highest optical frequency at Γ, without any longitudinal shift, was typically 1% from the measured one and at worst 35% (17 crystals), and the entropy, which lacks the spins' part, up to 22% too low (4). Those tests had phonopy's usual interpolation, and not this one, which hasn't been tested against measurement. It's least sure for the softest sound waves, which it can make too stiff or too soft, and so for the displacements, above all in layers, chains or molecules."}, "notes": ["The force constants are from frozen waves at 4 distinct wavevectors, on a superlattice that is at least 10 Å across.", "The LO–TO splitting is from Born charges and ε∞ found by perturbation theory with PBEsol+U, on the crystal as relaxed in PBEsol+U, with a U of 3.9 eV on Mn and 6.2 eV on W, so the longitudinal modes and the highest frequency are less sure than the rest.", "The optical frequencies at Γ are without the shift of the longitudinal modes.", "The sums over the modes are given whether or not the crystal survives to each temperature, and leave out anharmonicity, thermal expansion and the spins' part.", "An instability between the calculated wavevectors could be missed, as could a weak one to a uniform strain.", "The Debye temperature is that of a Debye spectrum with the same mean frequency, and can lie far from the usual one, which rests on the sound waves.", "Wavevectors q are in the reciprocal axes of the conventional cell.", "The values leave out spin–orbit coupling.", "The remaining notes are on the crystal's structure and ground state.", "In our tests on oxides of divalent Mn or Ni, the gap in r²SCAN with a U was mostly too narrow, by up to 1.8 eV.", "With spin–orbit coupling a gap in r²SCAN+U is usually too narrow, so it needn't be nearer the real one than the gap without.", "r²SCAN+U can choose the wrong magnetic order, or give one to a crystal that really has none."], "structure": {"cell": {"a": 5.182, "c": 14.025}, "sites": [["Mg", "3a", 0, 0, 0], ["Mg", "3a", 0, 0, 0.4999], ["Mn", "3a", 0, 0, 0.2167], ["W", "3a", 0, 0, 0.7035], ["O", "9b", 0.0035, 0.6424, 0.4338], ["O", "9b", 0.0077, 0.291, 0.6093]], "relaxed_in": "r²SCAN+U (U = 1.7 eV on Mn and 3 eV on W)", "starting_structure": "a calculated one from the Materials Project"}, "values": {"has_imaginary_modes": false, "highest_frequency_cm-1": 807, "optical_frequencies_at_gamma_cm-1": [157, 201, 201, 207, 233, 233, 279, 279, 293, 293, 309, 359, 359, 368, 371, 407, 416, 416, 486, 486, 540, 578, 578, 607, 641, 641, 792], "highest_longitudinal_frequency_at_gamma_cm-1": 805, "frequencies_at_zone_boundary_cm-1": {"q = (0, 0, 3/2)": [90, 90, 142, 152, 152, 169, 231, 249, 249, 281, 281, 331, 332, 332, 338, 359, 359, 398, 398, 404, 454, 490, 490, 576, 579, 579, 640, 640, 721, 807], "q = (1/2, 0, 1/2)": [95, 100, 128, 140, 160, 179, 229, 243, 250, 271, 278, 300, 311, 326, 344, 354, 369, 388, 407, 412, 432, 496, 506, 564, 572, 594, 608, 671, 738, 798], "q = (0, 1/2, 1)": [97, 113, 128, 146, 157, 178, 216, 227, 254, 264, 280, 295, 313, 339, 343, 364, 378, 392, 403, 421, 442, 498, 534, 556, 572, 590, 618, 670, 721, 796]}, "dispersion_cm-1": {"(ζ, 0, 0)": {"ζ = 0": [0, 0, 0, 157, 201, 204, 207, 233, 254, 279, 287, 293, 296, 309, 359, 368, 371, 378, 407, 416, 441, 486, 540, 570, 578, 586, 607, 641, 761, 792], "ζ = 3/4*": [82, 98, 126, 154, 164, 178, 222, 239, 255, 278, 285, 305, 320, 328, 353, 357, 368, 381, 408, 425, 437, 493, 521, 548, 575, 584, 625, 656, 732, 799], "ζ = 3/2": [97, 113, 128, 146, 157, 178, 216, 227, 254, 264, 280, 295, 313, 339, 343, 364, 378, 392, 403, 421, 442, 498, 534, 556, 572, 590, 618, 670, 721, 796]}, "(ζ, ζ, 0)": {"ζ = 0": [0, 0, 0, 157, 201, 204, 207, 233, 254, 279, 287, 293, 296, 309, 359, 368, 371, 378, 407, 416, 441, 486, 540, 570, 578, 586, 607, 641, 761, 792], "ζ = 1/3*": [104, 115, 126, 144, 150, 167, 218, 235, 246, 276, 291, 297, 316, 328, 350, 364, 377, 389, 400, 421, 432, 497, 513, 549, 581, 599, 604, 685, 721, 795], "ζ = 1/2": [97, 113, 128, 146, 157, 178, 216, 227, 254, 264, 280, 295, 313, 339, 343, 364, 378, 392, 403, 421, 442, 498, 534, 556, 572, 590, 618, 670, 721, 796]}, "(0, 0, ζ)": {"ζ = 0": [0, 0, 0, 166, 201, 201, 233, 233, 241, 279, 279, 293, 293, 348, 359, 359, 369, 388, 416, 416, 447, 486, 486, 572, 578, 578, 641, 641, 719, 805], "ζ = 3/4*": [55, 57, 105, 165, 173, 180, 231, 233, 258, 279, 280, 311, 313, 339, 355, 356, 364, 397, 408, 409, 450, 485, 489, 574, 577, 580, 640, 641, 720, 806], "ζ = 3/2": [90, 90, 142, 152, 152, 169, 231, 249, 249, 281, 281, 331, 332, 332, 338, 359, 359, 398, 398, 404, 454, 490, 490, 576, 579, 579, 640, 640, 721, 807]}}, "density_of_states": {"bin_width_cm-1": 50, "percent_of_modes": [0, 4, 8, 8, 7, 11, 11, 11, 10, 3, 4, 9, 4, 3, 3, 3, 0]}, "mean_frequency_cm-1": 376, "mean_frequency_by_element_cm-1": {"Mg": 321, "Mn": 198, "W": 190, "O": 455}, "debye_temperature_of_the_mean_frequency_K": 721, "widest_gap_cm-1": 33, "branch_groups": [{"branches": 21, "range_cm-1": [0, 454], "kinetic_energy_percent": {"O": 46, "Mg": 26, "Mn": 14, "W": 13}}, {"branches": 7, "range_cm-1": [485, 685], "kinetic_energy_percent": {"O": 91}}, {"branches": 1, "range_cm-1": [718, 761], "kinetic_energy_percent": {"O": 90}}, {"branches": 1, "range_cm-1": [792, 807], "kinetic_energy_percent": {"O": 98}}], "zero_point_energy_meV_per_atom": 69.9, "vibrational_free_energy_meV_per_atom": {"50 K": 70, "100 K": 69, "200 K": 61, "298 K": 47, "600 K": -33, "1000 K": -194}, "vibrational_entropy_J_per_K_mol_atoms": {"50 K": 0.8, "100 K": 3.6, "200 K": 10.8, "298 K": 17.4, "600 K": 32.3, "1000 K": 44.4}, "isochoric_heat_capacity_J_per_K_mol_atoms": {"50 K": 2.0, "100 K": 6.6, "200 K": 14.5, "298 K": 18.7, "600 K": 23.0, "1000 K": 24.2}, "isochoric_specific_heat_at_298_K_J_per_g_K": 0.488, "mean_on_site_force_constant_N_per_m": {"Mg": 165, "Mn": 154, "W": 656, "O": 224}, "rms_displacement_along_one_axis_at_298_K_Å": {"Mg": 0.076, "Mn": 0.076, "W": 0.057, "O": 0.076}, "rms_displacement_along_one_axis_at_0_K_Å": {"Mg": 0.05, "Mn": 0.043, "W": 0.027, "O": 0.054}, "rms_displacement_by_axis_at_298_K_Å": {"Mg": {"c": 0.078, "perpendicular to c": 0.074}, "Mn": {"c": 0.083, "perpendicular to c": 0.073}, "W": {"c": 0.057, "perpendicular to c": 0.057}, "O": {"c": 0.078, "perpendicular to c": 0.074}}}, "ground_state": {"method": "r²SCAN+U", "program": "dft", "energy_above_hull_meV_per_atom": 17, "magnetic_order": "antiferromagnetic"}, "notes_on_the_results": {"notes": ["For the interpolation, each force constant, apart from the dipoles' part, which is summed by Ewald's method, is shared among its pair's periodic images, with weights that fall as the seventh power of their distance, and the shares are then adjusted to meet Born and Huang's conditions of rotational invariance and zero stress. That leaves the modes at the superlattice's own wavevectors as they were calculated.", "The zone's boundary is listed only where a wave doubles the cell. The softest mode there has 66% of its kinetic energy on W and 21% on O, and moves the atoms mostly perpendicular to c. W moves furthest.", "The forces are those of its calculated antiferromagnetic order at 0 K.", "The dispersion's lines are in the reciprocal axes of the conventional cell, and run from Γ up to the wave that doubles the primitive cell. A point with * is interpolated, which is least sure for the lowest branches, and can make a real mode imaginary, or an imaginary one real. At ζ = 0 the longitudinal modes have their shift for that direction."]}, "run_times": {"this_property": ["r²SCAN+U single point, 93 runs (spin-polarised): from 11 s (20 atoms, 108 k-points) to 50 s (40 atoms, 54 k-points) on 16 vCPUs (AMD EPYC), summing to 43 min.", "PBEsol+U single point (20 atoms, 49 k-points, spin-polarised): 3 s on one H100 GPU.", "PBEsol+U single point (20 atoms, 196 k-points, spin-polarised): 36 s on 4 vCPUs (Intel Xeon 6975P-C).", "PBEsol+U relaxation (20 atoms, 49 k-points, spin-polarised, 6 steps): 12 s on 4 vCPUs (Intel Xeon 6975P-C).", "PBEsol+U single point with band energies, 3 runs (20 atoms, 196 k-points, spin-polarised): from 34 s (bands at 15 k-points) to 3.2 min (bands at 48 k-points) on 4 vCPUs, summing to 4.6 min.", "PBEsol+U DFPT permittivity and Born charges with their ground state (20 atoms, 81 k-points, further k-points of its own for the field's response, spin-polarised): 24 s on 16 vCPUs (AMD EPYC).", "phonopy, phonon spectrum and thermal properties from given force constants (10 atoms): 7 s on 4 vCPUs (AMD EPYC).", "phonopy, phonon spectrum and thermal properties from given force constants (10 atoms): 45 s on 1 vCPU (Intel Xeon).", "phonopy, phonon density of states from given force constants (10 atoms): 21 s on 1 vCPU (Intel Xeon).", "phonopy, phonon dispersion from given force constants (10 atoms): 1 s on 1 vCPU (Intel Xeon).", "Together these used 12 vCPU-hours and 3 s of an H100."]}}